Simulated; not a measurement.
{"series": "added HX (2.0 per nm², or 1/4 for each (1×1) cell of the unreconstructed face), on bare Si(111), with adatoms and rest atoms (2×2)", "what_changes": "the halogen X", "about": "These values are gathered from the members' own records, and the series may have further members that aren't given here. A pair of members is compared in the methods that have both. The methods disagree on it if two put it in opposite orders, each by more than any stated margin, and it's otherwise too close to tell if one is within that margin. Signs are counted likewise. A percentage is null where the mean size is within the margin. Agreement between methods doesn't show that they're right.", "quantities": [{"quantity": "the mean energy of HX(g) → HX(surface, split or whole), in eV", "methods_and_checks": ["r²SCAN+rVV10, on the lowest structures that a search on learned potentials and DFT's relaxations found. A mean or a change counts from the starting surface. RPBE, rev-vdW-DF2 and HSE06 are single points on the r²SCAN+rVV10 structures and lattice, and of those only rev-vdW-DF2 has dispersion. The cell keeps the untreated lattice, so a modified layer can be strained. Energies have no zero-point, thermal or spin–orbit terms, and none is a barrier. Against measurements, r²SCAN+rVV10 overbound atoms on metals by a mean 12% of their bonds (28% for halogens), where RPBE erred by 5%, and its shifts of levels were off by 38%. Both missed our marks. No binding energy was checked on a semiconductor."], "members": [{"member": "F", "note": "Back bonds broken in the cell: 6. Added atoms that lie beneath a neighbour: 0. Atoms other than H, N, O, S and halogens that lie over 1.2 Å from the starting places that they best match: 2 Si (up to 3.8 Å). Still whole: 0 of the 3 HF. New bonds among the surface's own atoms: 4 Si–Si.", "r²SCAN+rVV10": -3.22, "RPBE": -2.72, "rev-vdW-DF2": -2.9, "HSE06": -3.19}, {"member": "Cl", "note": "Back bonds broken in the cell: 6. Added atoms that lie beneath a neighbour: 0. Atoms other than H, N, O, S and halogens that lie over 1.2 Å from the starting places that they best match: 2 Si (up to 3.8 Å). Still whole: 0 of the 3 HCl. New bonds among the surface's own atoms: 4 Si–Si.", "r²SCAN+rVV10": -2.92, "RPBE": -2.47, "rev-vdW-DF2": -2.65, "HSE06": -2.92}, {"member": "Br", "note": "Back bonds broken in the cell: 6. Added atoms that lie beneath a neighbour: 0. Atoms other than H, N, O, S and halogens that lie over 1.2 Å from the starting places that they best match: 2 Si (up to 3.8 Å). Still whole: 0 of the 3 HBr. New bonds among the surface's own atoms: 4 Si–Si.", "r²SCAN+rVV10": -2.97, "RPBE": -2.51, "rev-vdW-DF2": -2.7, "HSE06": -2.97}], "agreement": {"margin": 0.03, "all methods": {"on_each_member's_sign": {"agree": 3, "disagree": 0}, "on_each_pair's_order": {"agree": 3, "disagree": 0}}, "RPBE against r²SCAN+rVV10": {"on_each_member's_sign": {"agree": 3, "disagree": 0}, "on_each_pair's_order": {"agree": 3, "disagree": 0}, "mean_difference": 0.47, "mean_absolute_difference_as_percent_of_the_mean_size": 15.5, "mean_absolute_difference_in_changes_between_members_as_percent_of_their_mean_size": 16.7}, "rev-vdW-DF2 against r²SCAN+rVV10": {"on_each_member's_sign": {"agree": 3, "disagree": 0}, "on_each_pair's_order": {"agree": 3, "disagree": 0}, "mean_difference": 0.287, "mean_absolute_difference_as_percent_of_the_mean_size": 9.4, "mean_absolute_difference_in_changes_between_members_as_percent_of_their_mean_size": 16.7}, "HSE06 against r²SCAN+rVV10": {"on_each_member's_sign": {"agree": 3, "disagree": 0}, "on_each_pair's_order": {"agree": 3, "disagree": 0}, "mean_difference": 0.01, "mean_absolute_difference_as_percent_of_the_mean_size": 0.3, "mean_absolute_difference_in_changes_between_members_as_percent_of_their_mean_size": 10.0}}}, {"quantity": "the rise of the vacuum level over the slab's inside, in eV", "methods_and_checks": ["r²SCAN+rVV10, on the lowest structures that a search on learned potentials and DFT's relaxations found. A mean or a change counts from the starting surface. RPBE, rev-vdW-DF2 and HSE06 are single points on the r²SCAN+rVV10 structures and lattice, and of those only rev-vdW-DF2 has dispersion. The cell keeps the untreated lattice, so a modified layer can be strained. Energies have no zero-point, thermal or spin–orbit terms, and none is a barrier. Against measurements, r²SCAN+rVV10 overbound atoms on metals by a mean 12% of their bonds (28% for halogens), where RPBE erred by 5%, and its shifts of levels were off by 38%. Both missed our marks. No binding energy was checked on a semiconductor. A rebuilt layer's shift of levels depends on the structure that its search ended in, which all the methods share. In 76 such layers a second search moved it by a mean 22% (0.24 eV) in r²SCAN+rVV10, and by up to 2 eV, with a change of sign. It moved 78 plain overlayers' shifts by a mean 4%, and seven of those by 0.05 to 0.5 eV."], "members": [{"member": "F", "r²SCAN+rVV10": 0.24, "RPBE": 0.27, "rev-vdW-DF2": 0.3, "HSE06": 0.34}, {"member": "Cl", "r²SCAN+rVV10": 0.2, "RPBE": 0.26, "rev-vdW-DF2": 0.26, "HSE06": 0.3}, {"member": "Br", "r²SCAN+rVV10": 0.21, "RPBE": 0.25, "rev-vdW-DF2": 0.26, "HSE06": 0.31}], "agreement": {"margin": 0.03, "all methods": {"on_each_member's_sign": {"agree": 3, "disagree": 0}, "on_each_pair's_order": {"agree": 0, "disagree": 0, "too_close_to_tell": 3}}, "RPBE against r²SCAN+rVV10": {"on_each_member's_sign": {"agree": 3, "disagree": 0}, "on_each_pair's_order": {"agree": 0, "disagree": 0, "too_close_to_tell": 3}, "mean_difference": 0.0433, "mean_absolute_difference_as_percent_of_the_mean_size": 20.0, "mean_absolute_difference_in_changes_between_members_as_percent_of_their_mean_size": null}, "rev-vdW-DF2 against r²SCAN+rVV10": {"on_each_member's_sign": {"agree": 3, "disagree": 0}, "on_each_pair's_order": {"agree": 1, "disagree": 0, "too_close_to_tell": 2}, "mean_difference": 0.0567, "mean_absolute_difference_as_percent_of_the_mean_size": 26.2, "mean_absolute_difference_in_changes_between_members_as_percent_of_their_mean_size": null}, "HSE06 against r²SCAN+rVV10": {"on_each_member's_sign": {"agree": 3, "disagree": 0}, "on_each_pair's_order": {"agree": 1, "disagree": 0, "too_close_to_tell": 2}, "mean_difference": 0.1, "mean_absolute_difference_as_percent_of_the_mean_size": 46.2, "mean_absolute_difference_in_changes_between_members_as_percent_of_their_mean_size": null}}}, {"quantity": "the energy to take off SiX(g), in eV", "methods_and_checks": ["r²SCAN+rVV10. Each value is one local removal from the lowest structure that a search found, with ligands from within 5 Å. What stays behind was only relaxed, so a value is an upper bound, and can jump by several eV between members with the atom that was within reach and how well its hole heals. All the methods share those structures, so their agreement doesn't make such a jump a trend in etching. None has been checked against a measurement. RPBE, rev-vdW-DF2 and HSE06 are single points on the r²SCAN+rVV10 structures and lattice, and of those only rev-vdW-DF2 has dispersion. The cell keeps the untreated lattice, so a modified layer can be strained. Energies have no zero-point, thermal or spin–orbit terms, and none is a barrier."], "members": [{"member": "F", "note": "Bonds cut: 3 Si–Si. It had 1 of its 1 ligand already.", "r²SCAN+rVV10": 4.72, "RPBE": 4.32, "rev-vdW-DF2": 4.63, "HSE06": 4.62}, {"member": "Cl", "note": "Bonds cut: 3 Si–Si. It had 1 of its 1 ligand already.", "r²SCAN+rVV10": 4.66, "RPBE": 4.24, "rev-vdW-DF2": 4.61, "HSE06": 4.54}, {"member": "Br", "note": "Bonds cut: 3 Si–Si. It had 1 of its 1 ligand already.", "r²SCAN+rVV10": 4.66, "RPBE": 4.22, "rev-vdW-DF2": 4.62, "HSE06": 4.53}], "agreement": {"margin": 0.03, "all methods": {"on_each_member's_sign": {"agree": 3, "disagree": 0}, "on_each_pair's_order": {"agree": 0, "disagree": 0, "too_close_to_tell": 3}}, "RPBE against r²SCAN+rVV10": {"on_each_member's_sign": {"agree": 3, "disagree": 0}, "on_each_pair's_order": {"agree": 2, "disagree": 0, "too_close_to_tell": 1}, "mean_difference": -0.42, "mean_absolute_difference_as_percent_of_the_mean_size": 9.0, "mean_absolute_difference_in_changes_between_members_as_percent_of_their_mean_size": 66.7}, "rev-vdW-DF2 against r²SCAN+rVV10": {"on_each_member's_sign": {"agree": 3, "disagree": 0}, "on_each_pair's_order": {"agree": 0, "disagree": 0, "too_close_to_tell": 3}, "mean_difference": -0.06, "mean_absolute_difference_as_percent_of_the_mean_size": 1.3, "mean_absolute_difference_in_changes_between_members_as_percent_of_their_mean_size": 83.3}, "HSE06 against r²SCAN+rVV10": {"on_each_member's_sign": {"agree": 3, "disagree": 0}, "on_each_pair's_order": {"agree": 2, "disagree": 0, "too_close_to_tell": 1}, "mean_difference": -0.117, "mean_absolute_difference_as_percent_of_the_mean_size": 2.5, "mean_absolute_difference_in_changes_between_members_as_percent_of_their_mean_size": 50.0}}}]}